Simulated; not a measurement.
{"reaction": "ZnH(OSiMe3) → Zn + SiMe3(OH)", "what": "Reductive elimination of H–OSiMe3 from hydrido(trimethylsiloxo)zinc, in the gas", "ligands": {"OSiMe3": "trimethylsiloxo"}, "about": "Each species is calculated as one uncharged molecule in vacuum, in its lowest form found, whatever its form in a real solid, liquid or vapour. Molecules are chosen to fill series, and some have never been made.", "series": ["Reductive elimination of H–OSiMe3 from MH(OSiMe3), in the gas", "Reductive elimination of H–X from ZnHX, in the gas"], "method": {"program": "The DFT code, in Gaussian basis sets, with all electrons and scalar relativity (X2C).", "structures": "Shapes, conformers and spins were searched with the learned potential OrbMol-v2. The lowest few of each spin were then relaxed in PBE0-D3(BJ), which also gave the harmonic vibrations. That used x2c-TZVPPall on C and H, and the energies' basis on other atoms.", "energies": "Single points on those structures, each with a search for lower electronic states, in x2c-TZVPPall (quadruple zeta from K on) with added diffuse functions, and with no counterpoise correction. Open shells are unrestricted, and so is a singlet where that lowers it. Each species has the spin that is lowest in ωB97M-V, which is the main method. ωB97M(2) is a double hybrid.", "CCSD(T)": "On restricted Hartree–Fock orbitals, in x2c-TZVPPall, plus MP2's change on going to x2c-QZVPPall with added diffuse functions. Hf to Hg instead have cc-pwCVTZ-PP and cc-pwCVQZ-PP, with core potentials. The valence is correlated, with any shells just under it, and the rest is frozen. It isn't extrapolated to a complete basis.", "thermal_terms": "An ideal gas at 1 bar, of rigid rotors with PBE0-D3(BJ)'s unscaled harmonic vibrations. The entropy of modes under about 100 cm⁻¹ is damped by Grimme's formula. Only one conformer counts, so entropies and free energies of floppy molecules are rough. All the methods share these terms, and the spin–orbit shift.", "charges_and_bond_orders": "Intrinsic charges and spin populations come from the DFT code's own form of intrinsic atomic orbitals, and bond orders are Wiberg–Mayer indices in similar orbitals.", "spin_orbit_coupling": "Only degenerate radicals' first-order lowering is counted, from their PBE0 orbitals, or for a free atom from the DFT code's built-in PBE atom."}, "check_against_measurements": "This reaction counts as unchecked, as the check had too few cases like it. On 16 measured enthalpies of reductive elimination (of H2, CH4, SiH4 or a halogen, mostly from groups 13 and 14), ωB97M-V is off by a mean of 11 kJ/mol (3.7%), and passes the marks that were set beforehand.", "check_of_the_search": "Of 139 random reactions that were searched again, with 2.5 times the effort and other random starts, 0 of 263 species and 2 of 32 saddles came out over 4 kJ/mol lower. The largest fall in a barrier was 41 kJ/mol (13%). The reaction enthalpies moved by a mean of 0.1 kJ/mol (0.04%). That leaves out 1 whose repeat hadn't ended.", "products_less_reactants": {"enthalpy_at_298_K_kJ_per_mol": {"ωB97M-V": 48.5, "PBE0-D3(BJ)": 46.4, "r²SCAN-D4": 69.5, "ωB97M(2)": 56.6, "CCSD(T)": 64.6}, "agreement": "The 5 values agree on its sign. They span 23 kJ/mol, or 48% of ωB97M-V's.", "its_parts_kJ_per_mol": {"ωB97M-V electronic energy": 39.3, "spin–orbit shift": 0.0, "PBE0-D3(BJ) zero-point energy": 7.7, "heating to 298 K": 1.5}, "PBE0-D3(BJ)_entropy_at_298_K_J_per_mol_K": 108, "ωB97M-V_Gibbs_energy_at_1_bar_kJ_per_mol": {"298 K": 16, "500 K": -7, "700 K": -31}, "D3(BJ)_dispersion's_part_of_PBE0's_value_kJ_per_mol": 5.7}, "barrier": {"path": "One step, in the reactant's spin, in which a hydrogen moves from the centre to the ligand, which leaves. No other mechanism was searched, and one may be faster.", "search": "It's the lowest found in 24 tries with the learned potential OrbMol-v2, refined in PBE0-D3(BJ). Only the potential's own saddle, which lies close by, was followed downhill to both sides.", "check_against_measurements": "This reaction counts as unchecked, as the check had too few cases like it. A check on 9 measured activation energies (of β-hydride elimination from alkyls of B, Al and Ga, and of the decay of SiH4, Si2H6 and GeH4) missed its marks, as only 5 gave a saddle in PBE0. With ωB97M-V added for such saddles, 9 of the same cases give one, and ωB97M-V is off by a mean of 10 kJ/mol (6.3%), and most on Si2H6, whose saddle lies under its products. Its changes between like molecules are 83% off, and too few are clear for a verdict.", "from_the_separate_reactants_to_the_saddle_without_tunnelling": {"enthalpy_at_298_K_kJ_per_mol": {"ωB97M-V": 289.7, "PBE0-D3(BJ)": 273.9, "r²SCAN-D4": 268.7, "ωB97M(2)": 290.2, "CCSD(T)": 276.8}, "agreement": "The 5 values agree on its sign. They span 22 kJ/mol, or 7% of ωB97M-V's.", "its_parts_kJ_per_mol": {"ωB97M-V electronic energy": 298.0, "spin–orbit shift": 0.0, "PBE0-D3(BJ) zero-point energy": -9.4, "heating to 298 K": 1.1}, "PBE0-D3(BJ)_entropy_at_298_K_J_per_mol_K": 9, "ωB97M-V_Gibbs_energy_at_1_bar_kJ_per_mol": {"298 K": 287, "500 K": 286, "700 K": 285}, "D3(BJ)_dispersion's_part_of_PBE0's_value_kJ_per_mol": 0.2}, "saddle_in_PBE0-D3(BJ)": {"imaginary_wavenumber_cm⁻¹": 1183, "breaking": [{"bond": "Zn–H", "length_Å": 1.6, "order": 0.69}, {"bond": "Zn–O", "length_Å": 1.933, "order": 0.32}], "forming": [{"bond": "O–H", "length_Å": 1.647, "order": 0.28}], "moving_hydrogen's_intrinsic_charge_e": -0.04, "centre's_intrinsic_charge_e": 0.74, "atoms_Å": "Zn 0.000 0.000 0.000; H 0.178 1.377 0.795; C 0.998 -1.536 4.109; Si 0.987 0.210 3.430; C 2.725 0.902 3.442; C -0.120 1.294 4.477; O 0.408 0.162 1.883; H 1.371 -1.552 5.137; H 1.640 -2.184 3.509; H -0.008 -1.960 4.109; H 2.743 1.915 3.033; H 3.129 0.945 4.456; H 3.396 0.286 2.839; H -1.143 0.912 4.487; H -0.148 2.314 4.086; H 0.233 1.341 5.511"}}, "rates": {"method": "Transition-state theory for this one path, with no tunnelling or recrossing. It's capped where the step or its reverse would outrun the collisions of hard spheres 5 Å across. It's the forward rate alone, in the high-pressure limit, so a small molecule at a reactor's pressure can be far slower, and a surface far faster. The rates aren't checked against measurements, and an error of 10 kJ/mol changes one 8-fold at 300 °C. The methods share their entropies, whose error can be tenfold too, and isn't in the spread.", "200 °C": {"log10_of_the_rate_per_s": {"ωB97M-V": -18.5, "PBE0-D3(BJ)": -16.8, "r²SCAN-D4": -16.2, "ωB97M(2)": -18.6, "CCSD(T)": -17.1}, "spread_across_methods_in_powers_of_ten": 2.4, "in_ωB97M-V": {"set_by": "the saddle", "ΔH_kJ_per_mol": 289, "log10_of_the_prefactor_of_exp(−ΔH/RT)_per_s": 13.4}}, "300 °C": {"log10_of_the_rate_per_s": {"ωB97M-V": -12.9, "PBE0-D3(BJ)": -11.5, "r²SCAN-D4": -11.0, "ωB97M(2)": -13.0, "CCSD(T)": -11.7}, "spread_across_methods_in_powers_of_ten": 2.0, "in_ωB97M-V": {"set_by": "the saddle", "ΔH_kJ_per_mol": 289, "log10_of_the_prefactor_of_exp(−ΔH/RT)_per_s": 13.4}}, "400 °C": {"log10_of_the_rate_per_s": {"ωB97M-V": -9.0, "PBE0-D3(BJ)": -7.7, "r²SCAN-D4": -7.3, "ωB97M(2)": -9.0, "CCSD(T)": -8.0}, "spread_across_methods_in_powers_of_ten": 1.7, "in_ωB97M-V": {"set_by": "the saddle", "ΔH_kJ_per_mol": 288, "log10_of_the_prefactor_of_exp(−ΔH/RT)_per_s": 13.4}}}, "species": [{"species": "ZnH(OSiMe3)", "name": "hydrido(trimethylsiloxo)zinc", "formula": "C3H10OSiZn", "spin": "singlet", "starts_relaxed": {"by the learned potential": 32, "by DFT, until clearly higher": 2}, "in_PBE0-D3(BJ)": {"bonds_to_the_centre": [{"ligand": "H", "count": 1, "distances_Å": {"Zn–H": 1.492}, "bond_order": 0.69, "relaxed_force_constant_N_per_m": 247, "ligand's_intrinsic_charge_e": -0.44}, {"ligand": "OSiMe3", "count": 1, "distances_Å": {"Zn–O": 1.748}, "bond_order": 0.35, "relaxed_force_constant_N_per_m": 369, "ligand's_intrinsic_charge_e": -0.78}], "angles_degrees": {"H–Zn–O": [178]}, "centre's_charge_e": {"intrinsic": 1.21, "Bader": 0.96}, "dipole_moment_D": 0.85, "highest_filled_level_eV": -7.67, "orbital_gap_eV": 7.18, "zero_point_energy_kJ_per_mol": 319.2, "entropy_at_298_K_J_per_mol_K": 423, "strongest_harmonic_infrared_bands_[cm⁻¹,km/mol]": [[496, 70], [854, 249], [1032, 544], [1271, 128], [2056, 83]], "atoms_Å": "Zn 0.000 0.000 0.000; H 0.086 -0.227 -1.473; C 0.607 -1.741 3.590; Si 0.532 0.083 3.174; C 2.272 0.778 3.165; C -0.496 0.979 4.451; O -0.167 0.299 1.715; H 1.043 -1.904 4.579; H 1.216 -2.289 2.866; H -0.393 -2.182 3.589; H 2.267 1.841 2.912; H 2.747 0.671 4.144; H 2.903 0.262 2.436; H -1.516 0.589 4.470; H -0.550 2.047 4.228; H -0.072 0.865 5.452"}}, {"species": "Zn", "name": "zinc atom", "formula": "Zn", "spin": "singlet", "spins_tried": ["singlet", "triplet"], "in_PBE0-D3(BJ)": {"dipole_moment_D": 0.0, "highest_filled_level_eV": -6.69, "orbital_gap_eV": 6.14, "zero_point_energy_kJ_per_mol": 0.0, "entropy_at_298_K_J_per_mol_K": 161, "atoms_Å": "Zn 0.000 0.000 0.000"}}, {"species": "SiMe3(OH)", "name": "trimethylsilanol", "formula": "C3H10OSi", "smiles": "C[Si](C)(C)O", "spin": "singlet"}], "run_times": ["search over shapes, conformers and spins, with the learned potential OrbMol-v2, 2 runs (15 to 16 atoms): 25 to 74 s each on 4 vCPUs (AMD EPYC).", "PBE0-D3(BJ) relaxations and vibrations, in the DFT code (16 atoms): 206 s on 8 vCPUs (AMD EPYC).", "single points in four functionals, with PBE0's charges and bond orders, in the DFT code, 2 runs (16 atoms): 104 to 247 s each on 8 vCPUs (AMD EPYC).", "PBE0-D3(BJ) relaxations and vibrations, in the DFT code, 2 runs (1 to 15 atoms): 7 to 84 s each on 4 vCPUs (AMD EPYC).", "single points in four functionals, with PBE0's charges and bond orders, in the DFT code, 2 runs (1 to 15 atoms): 11 to 85 s each on 4 vCPUs (AMD EPYC).", "CCSD(T) in a triple-zeta basis, and MP2 in a quadruple-zeta one, in the DFT code, 3 runs (15 to 16 atoms): 52 to 339 s each on 16 vCPUs (AMD EPYC).", "CCSD(T) in a triple-zeta basis, and MP2 in a quadruple-zeta one, in the DFT code (1 atoms): 3 s on 4 vCPUs (AMD EPYC).", "search for the saddle point, with the learned potential OrbMol-v2 (16 atoms): 273 s on 4 vCPUs (AMD EPYC).", "PBE0-D3(BJ) saddle search and vibrations, in the DFT code (16 atoms): 103 s on 8 vCPUs (AMD EPYC)."]}